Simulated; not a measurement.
{"formula": "NiPtF6", "space_group": "Fm-3m", "property": "relaxed structure and formation energy", "method": {"name": "r²SCAN+U (U = 2.4 eV on Ni)", "program": "our DFT code", "known_error": "On oxides and halides with a U in our tests, it missed measured formation enthalpies by 0.03 eV per atom and volumes by 1% on average. Its competing phases and elements may have used any of our builds. Put on one zero, their energies agreed within 0.13 meV per atom in nine of ten, but about one magnetic run in fifty ended in another state."}, "notes": ["A learned potential took the relaxation's first steps, and DFT finished it. No distortion of lower symmetry was looked for, except any that an order of spins or orbitals brings, so the crystal may be unstable against one.", "The values with spin–orbit coupling rest on a further run, with no atom moved and the spins started along c. All the others leave it out. In our tests on six compounds, our DFT code and VASP differed by 0.01 eV per atom on average in the coupling's effect on the formation energy.", "The hull is built from a list of measured and predicted phases of these elements, in the same method. Most of those were relaxed by a learned potential and then loosely by DFT, which in a few left the potential's cell as it was.", "The energies of the metals with a U, and of O₂, F₂ and Cl₂, each have a shift that is fitted to measured formation enthalpies.", "In our tests on fluorides of Cr and Co, the method favoured the metal's higher valence by about 0.2 eV per metal atom, which bears on the energy above the hull.", "The formation energy is relative to Ni's fitted energy, fcc Pt and F₂'s fitted energy.", "Its gap is called direct or indirect in the zone of the magnetic cell, which is twice as large as the crystal's primitive cell and folds its bands.", "In our tests on five chlorides and bromides, the gap in r²SCAN with a U was up to 1.5 eV too narrow. We have tested no fluoride, whose gap may be several eV too narrow.", "With spin–orbit coupling a gap in r²SCAN+U is usually too narrow, so it needn't be nearer the real one than the gap without.", "r²SCAN+U can choose the wrong magnetic order, or give one to a crystal that really has none."], "caution": "Some of these results are doubtful; see the notes after them.", "structure": {"cell": {"a": 7.844}, "sites": [["Ni", "4a", 0, 0, 0], ["Pt", "4b", 0.5, 0.5, 0.5], ["F", "24e", 0.2531, 0, 0]], "relaxed_in": "r²SCAN+U (U = 2.4 eV on Ni)", "before_relaxation": {"source": "a calculated one from the Alexandria database", "space_group": "Fm-3m", "cell": {"a": 7.936}, "sites": [["Ni", "4a", 0, 0, 0], ["Pt", "4b", 0.5, 0.5, 0.5], ["F", "24e", 0.2527, 0, 0]]}}, "values": {"formation_energy_eV_per_atom": -1.766, "energy_above_hull_meV_per_atom": 91, "band_gap_eV": 2.21, "gap_is_direct": true, "least_direct_gap_eV": 2.21, "density_g_per_cm3": 5.06, "volume_Å3_per_atom": 15.08, "magnetic_order": "antiferromagnetic", "kind_of_order_is_decided_in_this_method": true, "net_moment_μB_per_formula_unit": 0.0, "formation_energy_with_spin_orbit_eV_per_atom": -1.788, "band_gap_with_spin_orbit_eV": 1.98, "dimensions_of_bonding": 3, "is_polar": false, "nearest_neighbours_Å": {"Pt–F": 1.94, "Ni–F": 1.98}, "neighbours": {"Ni": "6 F at 1.98 Å [NiF₆ octahedron]", "Pt": "6 F at 1.94 Å [PtF₆ octahedron]", "F": "1 Pt at 1.94 Å and 1 Ni at 1.98 Å (Pt–F–Ni 180°)"}, "shortest_distances_of_other_pairs_Å": {"Ni–Pt": 3.92}, "lowest_mixture_of_other_formulas": [{"formula": "PtF4", "space_group": "Fdd2", "share_of_atoms": 0.625, "formation_energy_eV_per_atom": -1.457, "structure_is_from": "the Materials Project"}, {"formula": "NiF2", "space_group": "P4_2/mnm", "share_of_atoms": 0.375, "formation_energy_eV_per_atom": -2.309, "structure_is_from": "the Materials Project"}], "energy_above_that_mixture_meV_per_atom": 11}, "measured": ["Measured on NiPtF6 (LiSbF6 type, R-3): density 6.35 g/cm³ (powder).", "Measured on NiPtF6 (LiSbF6 type, R-3): saturation moment per atom 0.136 μB (4.2 K, magnetization vs 1/H).", "Measured on NiPtF6 (phase not stated): saturation moment per atom 0.138 μB (4.2 K).", "Measured on NiPtF6 (R-3): volume 12.00 Å³/atom (diffraction)."], "notes_on_the_results": {"notes": ["Through its 6 F, Ni shares corners with 6 Pt. Through its 6 F, Pt shares corners with 6 Ni.", "The crystal lies 91 meV per atom above another structure of this formula, a measured one (COD 1536617) in space group R-3. That structure has a formation energy of −1.857 eV per atom and 12.0 Å³ per atom, and is listed with 8 atoms in its primitive cell. On its own mesh of k-points, that structure's gap is 2.8 eV in r²SCAN+U (a full calculation may find another magnetic order, and a gap that differs by about 1 eV).", "Occupations of the d shells' natural orbitals, out of 1 for each spin, with U = 2.4 eV on Ni: Ni, majority 1.00 × 3, 0.98 × 2 and minority 1.00 × 3, 0.08 × 2."]}, "run_times": {"relaxation_and_ground_state": ["The learned potential PET-OMat, first guess at the structure, which DFT may not use (8 atoms): 7 s on 4 vCPUs (AMD EPYC).", "Our DFT code, r²SCAN+U single point, 7 runs: from 5 s (8 atoms, 4×4×4 k-mesh, spin-polarised) to 11 s (8 atoms, 8×8×8 k-mesh, spin-polarised) on 4 vCPUs, summing to 54 s.", "Our DFT code, r²SCAN+U single point (16 atoms, 256 k-points, spin-polarised): 14 s on 16 vCPUs (Intel Xeon).", "Our DFT code, r²SCAN+U relaxation (8 atoms, 4×4×4 k-mesh, spin-polarised, 5 steps): 12 s on 4 vCPUs (Intel Xeon).", "Our DFT code, r²SCAN+U single point with band energies, 2 runs (16 atoms, 256 k-points, spin-polarised): 12 s (bands at 15 k-points) and 15 s (bands at 35 k-points) on 16 vCPUs (AMD EPYC).", "Our DFT code, r²SCAN+U single point with band energies (16 atoms, 36 k-points, bands at 8 k-points, spin-polarised): 18 s on 4 vCPUs (Intel Xeon).", "Our DFT code, r²SCAN+U+SOC single point with band energies, 2 runs (16 atoms, 36 k-points): 14 s (bands at 8 k-points) and 24 s (with a search for the band edges over many further k-points) on 16 vCPUs (AMD EPYC).", "Together these used 27 vCPU-minutes."]}}